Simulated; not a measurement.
{"formula": "ZnGa2GeN4", "space_group": "I-42m", "property": "relaxed structure and formation energy", "method": {"name": "r²SCAN", "program": "dft", "known_error": "On compounds other than oxides and halides in our tests, it missed measured formation enthalpies by 0.06 eV per atom and volumes by 1.6% on average. Its competing phases and elements may have used one too. Put on one zero, their energies agreed within 0.13 meV per atom in nine of ten, but about one magnetic run in fifty ended in another state."}, "notes": ["A learned potential took the relaxation's first steps, and DFT finished it. No distortion of lower symmetry was looked for, except any that an order of spins or orbitals brings, so the crystal may be unstable against one.", "The hull is built from a list of measured and predicted phases of these elements, in the same method. Most of those were relaxed by a learned potential and then loosely by DFT, which in a few left the potential's cell as it was.", "Our list of phases has no other structure of this formula, so none was compared.", "The gap in r²SCAN is typically 20 to 30% too narrow, by our tests."], "structure": {"cell": {"a": 4.524, "c": 8.867}, "sites": [["Zn", "2a", 0, 0, 0], ["Ga", "4d", 0, 0.5, 0.25], ["Ge", "2b", 0, 0, 0.5], ["N", "8i", 0.234, 0.234, 0.3748]], "relaxed_in": "r²SCAN", "before_relaxation": {"source": "a calculated one from the Alexandria database", "space_group": "I-42m", "cell": {"a": 4.573, "c": 8.965}, "sites": [["Zn", "2a", 0, 0, 0], ["Ga", "4d", 0, 0.5, 0.25], ["Ge", "2b", 0, 0, 0.5], ["N", "8i", 0.2338, 0.2338, 0.3746]]}}, "values": {"formation_energy_eV_per_atom": -0.489, "energy_above_hull_meV_per_atom": 6, "cohesive_energy_eV_per_atom": 4.26, "band_gap_eV": 2.09, "gap_is_direct": true, "least_direct_gap_eV": 2.09, "density_g_per_cm3": 6.1, "volume_Å3_per_atom": 11.34, "magnetic_order": "none", "dimensions_of_bonding": 3, "is_polar": false, "nearest_neighbours_Å": {"Ge–N": 1.86, "Ga–N": 1.95, "Zn–N": 2.03}, "neighbours": {"Zn": "4 N at 2.03 Å [ZnN₄ tetrahedron, angles 107 to 114°]", "Ga": "4 N at 1.95 Å [GaN₄ tetrahedron]", "Ge": "4 N at 1.86 Å [GeN₄ tetrahedron]", "N": "1 Ge at 1.86 Å, 2 Ga at 1.95 Å and 1 Zn at 2.03 Å"}, "shortest_distances_of_other_pairs_Å": {"Zn–Ga": 3.17, "Ga–Ge": 3.17, "Zn–Ge": 3.2, "Ga–Ga": 3.2}, "lowest_mixture_of_other_formulas": [{"formula": "GaN", "space_group": "P6_3mc", "share_of_atoms": 0.5, "formation_energy_eV_per_atom": -0.653, "structure_is_from": "the Materials Project"}, {"formula": "ZnGeN2", "space_group": "Pna2_1", "share_of_atoms": 0.5, "formation_energy_eV_per_atom": -0.336, "structure_is_from": "the Materials Project"}], "energy_above_that_mixture_meV_per_atom": 6}, "measured": ["Measured on ZnGa2GeN4 (alloy, P63mc): band gap 3.02 eV."], "notes_on_the_results": {"notes": ["Through its 4 N, Zn shares corners with 8 Ga and 4 Ge. Through its 4 N, Ga shares corners with 4 Zn, 4 Ga (Ga–N–Ga 110°) and 4 Ge. Through its 4 N, Ge shares corners with 4 Zn and 8 Ga.", "The formation energy is relative to hcp Zn, α-Ga, diamond Ge and N₂ molecules.", "No moments survive from a start with parallel spins.", "The band gap is direct, at Γ."]}, "run_times": {"relaxation_and_ground_state": ["The learned potential PET-MAD, first guess at the structure, which DFT may not use (8 atoms): 10 s on 4 vCPUs (AMD EPYC).", "r²SCAN single point, 2 runs (8 atoms): 7 s (5×5×5 k-mesh, spin-polarised) and 10 s (432 k-points) on 4 vCPUs (Intel Xeon 6975P-C).", "r²SCAN relaxation (8 atoms, 5×5×5 k-mesh, 5 steps): 7 s on 4 vCPUs (AMD EPYC 9R45).", "r²SCAN single point with band energies, 2 runs (8 atoms, 5×5×5 k-mesh): 4 s (bands at 3 k-points) and 7 s (bands at 70 k-points) on 4 vCPUs (AMD EPYC).", "Together these used 3.0 vCPU-minutes."]}}